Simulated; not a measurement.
{"step": "MoOBr4* → MoOBr3* + Br*", "face": "Mo(111)", "about": "Part of a network of reactions for the thermal atomic layer deposition of Mo on itself. The slab was cut from the crystal at rev-vdW-DF2's lattice (a = 3.149 Å), and is 9.7 Å thick, with its lowest 50% of atoms held. In rev-vdW-DF2 its surface energy is 8% above that of the lowest face that was tried, (110). In rev-vdW-DF2's tests of this slab with Cl, CO and an adatom, a finer k-mesh than the energies' moved an energy of adsorption by up to 0.03 eV (1.5%), a wider cell (where the site was the same) by 0.010 eV (0.6%), and more held layers by 0.06 eV (3.7%), where the percentages are of those energies' mean size.", "method": "Plane-wave PAW DFT in our DFT code. rev-vdW-DF2 made the structures and vibrations, from starts that learned potentials proposed, and r²SCAN+rVV10, optB88-vdW and RPBE are single points on those structures. optB88-vdW is close kin to rev-vdW-DF2, so their agreement shows little, and RPBE has no dispersion, so it binds large fragments too weakly. A star marks what is adsorbed. Each fragment is alone in its cell on a clean face, where a film that grows is crowded and rough. Energies are electronic, with no zero-point energy unless they say so. The slab is Mo84, with its lowest 42 atoms held, in a cell of 1.20 nm² by 27.5 Å, with a dipole correction. Its k-mesh is 2×2 shifted for structures and 3×3 shifted for energies, which are extrapolated from a Gaussian smearing of 0.2 eV. Each energy had a search for lower electronic states. rev-vdW-DF2's also tested for a magnet, and the other methods have spin only where it found one. Wavenumbers are with the slab held still, so by the reduced mass the stretch of a bond to one of its atoms is too low, by up to about half where that atom is much the lighter. Reactants and products are each at their lowest found, and apart, from runs that aren't among those timed here. Free molecules and solids were relaxed in rev-vdW-DF2 too, in cells and meshes of their own, and each method has one cutoff for them and the slab. Atoms count as bonded within 1.22 times the sum of their covalent radii plus 0.1 Å, and hollows of different stacking aren't told apart.", "search": "The learned potential PET-MAD began 18 scans and 40 guesses with the bonds half made, and refined the lowest. DFT tried 1 of the lowest paths, and a lower one may exist. Moves between sites and conformers are taken to be faster than the step. One calculator jumped between all these structures, which is the likely cause of any warning on its trajectory's energy.", "known_errors": ["Against 15 barriers of small molecules on Ru, Rh, Ir and NiAl, derived from measurements (three are those of functionals that match molecular beams, one of them RPBE), the mean absolute error was 0.41 eV (46% of the mean size) in rev-vdW-DF2, 0.50 (55%) in r²SCAN+rVV10, 0.35 (39%) in optB88-vdW and 0.16 (18%) in RPBE. On average rev-vdW-DF2 put the 7 from the gas 0.56 eV (77%) too low, the 5 splittings on the surface 0.29 eV (31%) too low and the 3 recombinations 0.28 eV (22%) too high. In rev-vdW-DF2, 29 differences between them of over 0.2 eV (0.87 on average) were 58% off, and 86% had the right sign. So rev-vdW-DF2 missed our pass mark (0.2 eV and 25%, with differences under 50% off and 85% right in sign). RPBE met it. Trends between faces are barely tested. No measured case had a halogen, a precursor or a large ligand, or was on Mo or a silicide.", "In all 26 whole reactions that were checked against tabulated enthalpies (of metal halides, carbonyls and RuO₄), all four methods put the way from the gaseous precursor to the film too far uphill, by a mean 1.6 to 1.9 eV a molecule (47% to 57% of the mean size). Their spread doesn't show this error, and how it's shared among the steps is unknown.", "A random 162 steps were searched again on PET-MAD alone, about three times as hard and from another seed. In rev-vdW-DF2 its top was over 0.1 eV lower (about 14% of a typical barrier) in 24, and that much higher in 11. Only 10 of the lower ones were converged saddles that lead to the products, and those were at most 0.5 eV lower.", "As a test of the program alone, VASP made r²SCAN+rVV10 single points on the same structures for 1099 steps of smaller fragments without spin. Its barriers differed from our DFT code's by a mean 0.004 eV (0.6% of their mean size), and by at most 0.03."], "outcome": "On the lowest proposed path DFT found no saddle, and its start relaxed straight to the products. The top is no stationary point: DFT relaxed it with its reacting coordinates held where PET-MAD's path was highest, and with springs on any other bond within the adsorbate that was about to part.", "top_above_the_free_molecule_eV": {"rev-vdW-DF2": -7.5, "r²SCAN+rVV10": -8.27, "optB88-vdW": -7.37, "RPBE": -5.38, "range": "2.89 eV, 41% of their mean size (0.90 eV without RPBE)", "signs": "agree"}, "rates": {"about": "By transition-state theory, at kT/h over the highest in free energy of the top and the two sides, with no tunnelling, diffusion or count of equivalent paths. Where two fragments meet, a constant is per site, and is to be multiplied by both coverages. The adsorbate's atoms vibrate harmonically on a rigid slab, with imaginary modes and those under 50 cm⁻¹ raised to that, which understates the entropy of what is loosely bound.", "°C": [200, 300, 400], "backward": {"rev-vdW-DF2_zero_point_change_to_the_top_eV": 0.01, "rev-vdW-DF2_prefactor_over_the_top_at_300_°C_per_s": "5.2e+11", "log10_rate_constant_per_s": {"rev-vdW-DF2": [9.8, 10.1, 10.4], "r²SCAN+rVV10": [8.9, 9.4, 9.7], "optB88-vdW": [8.5, 9.0, 9.4], "RPBE": [8.1, 8.7, 9.2], "range": [1.7, 1.4, 1.2], "range_without_RPBE": [1.3, 1.1, 1.0]}}}, "in_rev-vdW-DF2": {"apart": {"MoOBr3*": "Mo to 4 Mo; Br to 2 Mo; Br to 1 Mo (×2); O to 2 Mo", "Br*": "Br to 3 Mo"}, "along_the_path": {"top": {"eV_against_the_top_on_the_structures_mesh": 0.0, "parting_Mo1–Br3_Å": 3.06, "bonded": "Mo to 7 Mo; Br to 3 Mo (×3); O to 1 Mo"}, "after": {"eV_against_the_top_on_the_structures_mesh": -1.44, "parting_Mo1–Br3_Å": 3.72, "bonded": "Mo to 7 Mo; Br to 3 Mo (×2); Br to 2 Mo; Br to 1 Mo; O to 1 Mo"}}, "at_the_top": {"bonds_to_the_slab_Å": {"Mo1–Mo(s)": [2.78, 2.8, 2.82, 2.88, 3.2, 3.21, 3.23], "Br2–Mo(s)": [2.65, 2.71, 2.96], "Br3–Mo(s)": [2.63, 2.7, 2.88], "Br5–Mo(s)": [2.59, 2.7, 3.09], "O6–Mo(s)": [1.83]}, "own_bonds_Å": {"Mo1–Br2": 3.05, "Mo1–Br3": 3.06, "Mo1–Br4": 2.58, "Mo1–Br5": 2.79, "Mo1–O6": 1.99}, "bader_charge_e": -2.02, "bader_charges_e": {"Mo1": 0.84, "Br2": -0.48, "Br3": -0.47, "Br4": -0.48, "Br5": -0.47, "O6": -0.95}, "work_function_eV": {"clean": 4.27, "with_it": 5.14}, "d_band_centre_of_the_bonded_atoms_when_clean_eV": -0.15, "largest_move_of_a_slab_atom_Å": 0.15, "wavenumbers_cm-1": "21 39 52 75 79 82 87 97 107 114 123 155 161 176 207 246 432 663", "structure_Å": "Mo1 0.00 0.00 1.25; Br2 2.47 1.69 1.84; Br3 -3.00 -0.18 1.78; Br4 -0.12 -0.35 3.80; Br5 1.50 -2.29 1.82; O6 -0.67 1.80 1.80; Mo(s) 0.01 0.06 -1.56; Mo(s) 1.68 1.97 -0.67; Mo(s) -2.49 0.54 -0.69; Mo(s) 0.83 -2.41 -0.68; Mo(s) -1.71 -1.89 0.14; Mo(s) -0.86 2.51 0.13; Mo(s) 2.54 -0.43 0.15; Mo(s) 3.42 3.85 0.07; Mo(s) -5.01 0.96 0.06; Mo(s) 1.68 -4.81 0.04"}}, "notes": ["MoOBr4* has no energy, as it relaxed to MoOBr2* + 2 Br*.", "Past the top further bonds part, to give MoOBr* + 3 Br*, so the path doesn't end at the equation's products, and any backward rate follows only from detailed balance.", "No barrier was sought between the gas and its adsorbed state."], "run_times": ["a search for a fragment's poses with the learned potential PET-MAD (90 atoms): 1,065 s on 16 vCPUs (Intel Xeon).", "a search for a step's saddles with the learned potential PET-MAD (90 atoms): 810 s on 16 vCPUs (AMD EPYC).", "rev-vdW-DF2 search for a saddle and its ends in our DFT code, with the learned potential PET-MAD choosing the steps (90 atoms): 1,097 s on 16 vCPUs (Intel Xeon).", "rev-vdW-DF2 relaxation of a slab in our DFT code (84 atoms): 71 s on 16 vCPUs (Intel Xeon).", "rev-vdW-DF2 single point on a slab in our DFT code, with a search for lower electronic states, 3 runs (84 to 90 atoms): 73 to 1,026 s each on 16 vCPUs (AMD EPYC, Intel Xeon).", "r²SCAN+rVV10 single point on a slab in our DFT code, with a search for lower electronic states, 2 runs (84 to 90 atoms): 220 to 613 s each on 16 vCPUs (AMD EPYC, Intel Xeon).", "optB88-vdW single point on a slab in our DFT code, with a search for lower electronic states, 2 runs (84 to 90 atoms): 70 to 172 s each on 16 vCPUs (AMD EPYC, Intel Xeon).", "RPBE single point on a slab in our DFT code, with a search for lower electronic states, 2 runs (84 to 90 atoms): 80 to 110 s each on 16 vCPUs (AMD EPYC, Intel Xeon).", "rev-vdW-DF2 force constants of an adsorbate by finite differences in our DFT code (90 atoms): 1,438 s on 16 vCPUs (Intel Xeon)."]}